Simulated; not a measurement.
{"formula": "RbMgInO3", "space_group": "Cmcm", "property": "spin–orbit splittings at the band edges", "method": {"name": "r²SCAN with spin–orbit coupling", "program": "dft", "known_error": "In our tests on 11 semiconductors with no atom heavier than tellurium, r²SCAN's split-off energies were typically 5% under the measured ones (in Carrier and Wei, arXiv:cond-mat/0403409), while its gaps are usually too narrow, and its spin splittings have had only one test against measurement (Sakano et al., arXiv:1205.3005)."}, "notes": ["The bands, and so the gap, were made self-consistent with spin–orbit coupling, with no atom moved.", "The crystal has an inversion, which with time reversal keeps every level twofold, so no band's spins are split.", "The remaining notes are on the crystal's structure and ground state.", "The gap in r²SCAN is typically 20 to 30% too narrow, by our tests."], "caution": "Some of these results are doubtful; see the notes after them.", "structure": {"cell": {"a": 5.689, "b": 10.885, "c": 5.698}, "sites": [["Rb", "4c", 0, 0.247, 0.25], ["Mg", "4c", 0, 0.9349, 0.25], ["In", "4c", 0, 0.5701, 0.25], ["O", "4c", 0, 0.7562, 0.25], ["O", "8e", 0.2446, 0, 0]], "relaxed_in": "r²SCAN", "starting_structure": "a calculated one from the Alexandria database"}, "values": {"r²SCAN_gap_without_the_coupling_eV": 2.58, "r²SCAN_gap_with_the_coupling_eV": 2.58, "valence_top_at": "Γ", "conduction_bottom_at": "Γ", "valence_spin_splitting_meV": 0, "valence_spin_splitting_coefficient_α_eV_Å": 0, "conduction_spin_splitting_meV": 0, "conduction_spin_splitting_coefficient_α_eV_Å": 0}, "ground_state": {"method": "r²SCAN", "program": "dft", "energy_above_hull_meV_per_atom": 69, "magnetic_order": "none"}, "notes_on_the_results": {"notes": ["Without the coupling, the valence edge at Γ has three levels within 77 meV. With it, the second pair of levels there lies 48 meV lower than the first, and the third 102 meV lower. The closest fit to one threefold level has a split-off energy of 61 meV. That doesn't count as a value, since without the coupling another level lies only 121 meV beyond them, and may be among those pairs.", "Without the coupling, the conduction edge isn't a threefold level that lies clear of the other bands, so it gets no split-off energy."]}, "run_times": {"this_property": ["r²SCAN+SOC single point with band energies (12 atoms, 72 k-points, with a search for the band edges over many further k-points): 12 s on 16 vCPUs (Intel Xeon)."]}}